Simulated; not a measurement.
{"series": "Scattering at the faces of NiAl (CsCl type), with one adsorbed N in the cell", "what_changes": "the face", "about": "These values are gathered from the members' own records, and the series may have further members that aren't given here. A pair of members is compared in the methods that have both. The methods disagree on it if two put it in opposite orders, each by more than any stated margin, and it's otherwise too close to tell if one is within that margin. Signs are counted likewise. A percentage is null where the mean size is within the margin. Agreement between methods doesn't show that they're right.", "quantities": [{"quantity": "the defect's cross-section, in Å²", "methods_and_checks": ["Plane-wave PAW DFT in the DFT code gave the probabilities with which the face reflects each Bloch state at the Fermi level of a half-infinite crystal into each other one. Boltzmann's equation then gave what that costs a current along the face, with the crystal's own band velocities and one mean free path for all states. Nothing is fitted. Structures were relaxed in r²SCAN (with rVV10 under a sheet), in cells about 1 nm wide, but for steps and ordered layers. A learned potential first relaxed any defects and roughness, and annealed or melted any cover that was laid at random, which may have ordered. All methods share those structures. Faces and their endings were chosen by their geometry, and not by their energies. drift_lost is 0 for a face that keeps every electron's velocity along it, and 1 for a diffuse one, and it passes 1 where electrons are turned back. One minus it is the specularity that gives a thick film the same resistivity under Fuchs' boundary condition on this crystal's own Fermi surface. That isn't the one that the free-electron formula would fit, nor the share that keeps its wavevector. The added resistivity times the thickness is for one such face on a film that is much thicker than the mean free path, and doesn't depend on that path. Both are means over the current's directions in the face, unless one is named. A point defect's cross-section is the rise in drift_lost over the flat bare face's, times the area for each defect. The atoms are frozen. Left out are roughness on scales beyond the cell, any conduction by surface states or by a covering layer itself, collisions while an electron lingers at the face, and a thin film's own quantised bands. This method missed its lab check. The main method differed from 14 measured rises in resistivity of thin single-crystal films, of 6 elemental metals, by a factor of 1.8 on average (all too low), with a guessed roughness or cover and the other face diffuse. In the one magnet it was over fourfold too low. It differed from 12 measured effects of covering or roughening a face by a factor of 2.0 on average, and on differences between one metal's covers did hardly better than predicting none. Nearly all of those measurements are from one laboratory. No compound has a firm check. Earlier calculations of scattering at faces missed too. For adsorbates in eight small cells, a cutoff of 570 eV, a thicker slab and a denser self-consistent mesh each moved drift_lost by at most 1.5%, four times the summed k-points by at most 3% (but one bare face's by 7%), and a deeper and finer relaxation by at most 6%. Cells 1.5 times as wide moved it by at most 3% for four rough faces and by +13% for an oxidised one, and raised four lone adsorbates' cross-sections by 0 to 23%. A smearing of 0.2 eV can itself change a face's reflections. Quantum wave packets, in tight-binding models fitted to DFT, were run on wide unrelaxed films 4 to 10 nm thick, with a lifetime of 15 fs. Their rise over the bulk's resistivity was the following multiple of this model's for the same finite film: 1.07 to 1.4 for rough Cu(111) and Cu(100), 1.4 to 1.6 for rough Rh(111), 1.6 to 2.4 for rough Mo(100), 0.8 to 0.9 for flat Cu(111), 1.2 to 1.3 for flat Rh(111), and 1.6 to 1.9 for flat Mo(100). On flat Cu(100) they gave a rise of 2 to 4%, where this model gives under 0.5%."], "members": [{"member": "NiAl(100), ending in Al", "note": "It has one in each 131 Å².", "r²SCAN": 48.0, "PBEsol": 47.3, "LAK": 48.8}, {"member": "NiAl(110)", "note": "It has one in each 93 Å².", "r²SCAN": 32.7, "PBEsol": 33.9, "LAK": 30.6}, {"member": "NiAl(111), ending in Al", "note": "It has one in each 128 Å².", "r²SCAN": 7.9, "PBEsol": 8.2, "LAK": 7.4}], "agreement": {"margin": 1.5, "all methods": {"on_each_member's_sign": {"agree": 3, "disagree": 0}, "on_each_pair's_order": {"agree": 3, "disagree": 0}}, "PBEsol against r²SCAN": {"on_each_member's_sign": {"agree": 3, "disagree": 0}, "on_each_pair's_order": {"agree": 3, "disagree": 0}, "mean_difference": 0.267, "mean_absolute_difference_as_percent_of_the_mean_size": 2.5, "mean_absolute_difference_in_changes_between_members_as_percent_of_their_mean_size": 4.7}, "LAK against r²SCAN": {"on_each_member's_sign": {"agree": 3, "disagree": 0}, "on_each_pair's_order": {"agree": 3, "disagree": 0}, "mean_difference": -0.6, "mean_absolute_difference_as_percent_of_the_mean_size": 3.8, "mean_absolute_difference_in_changes_between_members_as_percent_of_their_mean_size": 7.2}}}, {"quantity": "the rise in resistivity times thickness for one defect on each nm², in µΩ cm nm", "methods_and_checks": ["Plane-wave PAW DFT in the DFT code gave the probabilities with which the face reflects each Bloch state at the Fermi level of a half-infinite crystal into each other one. Boltzmann's equation then gave what that costs a current along the face, with the crystal's own band velocities and one mean free path for all states. Nothing is fitted. Structures were relaxed in r²SCAN (with rVV10 under a sheet), in cells about 1 nm wide, but for steps and ordered layers. A learned potential first relaxed any defects and roughness, and annealed or melted any cover that was laid at random, which may have ordered. All methods share those structures. Faces and their endings were chosen by their geometry, and not by their energies. drift_lost is 0 for a face that keeps every electron's velocity along it, and 1 for a diffuse one, and it passes 1 where electrons are turned back. One minus it is the specularity that gives a thick film the same resistivity under Fuchs' boundary condition on this crystal's own Fermi surface. That isn't the one that the free-electron formula would fit, nor the share that keeps its wavevector. The added resistivity times the thickness is for one such face on a film that is much thicker than the mean free path, and doesn't depend on that path. Both are means over the current's directions in the face, unless one is named. A point defect's cross-section is the rise in drift_lost over the flat bare face's, times the area for each defect. The atoms are frozen. Left out are roughness on scales beyond the cell, any conduction by surface states or by a covering layer itself, collisions while an electron lingers at the face, and a thin film's own quantised bands. This method missed its lab check. The main method differed from 14 measured rises in resistivity of thin single-crystal films, of 6 elemental metals, by a factor of 1.8 on average (all too low), with a guessed roughness or cover and the other face diffuse. In the one magnet it was over fourfold too low. It differed from 12 measured effects of covering or roughening a face by a factor of 2.0 on average, and on differences between one metal's covers did hardly better than predicting none. Nearly all of those measurements are from one laboratory. No compound has a firm check. Earlier calculations of scattering at faces missed too. For adsorbates in eight small cells, a cutoff of 570 eV, a thicker slab and a denser self-consistent mesh each moved drift_lost by at most 1.5%, four times the summed k-points by at most 3% (but one bare face's by 7%), and a deeper and finer relaxation by at most 6%. Cells 1.5 times as wide moved it by at most 3% for four rough faces and by +13% for an oxidised one, and raised four lone adsorbates' cross-sections by 0 to 23%. A smearing of 0.2 eV can itself change a face's reflections. Quantum wave packets, in tight-binding models fitted to DFT, were run on wide unrelaxed films 4 to 10 nm thick, with a lifetime of 15 fs. Their rise over the bulk's resistivity was the following multiple of this model's for the same finite film: 1.07 to 1.4 for rough Cu(111) and Cu(100), 1.4 to 1.6 for rough Rh(111), 1.6 to 2.4 for rough Mo(100), 0.8 to 0.9 for flat Cu(111), 1.2 to 1.3 for flat Rh(111), and 1.6 to 1.9 for flat Mo(100). On flat Cu(100) they gave a rise of 2 to 4%, where this model gives under 0.5%."], "members": [{"member": "NiAl(100), ending in Al", "note": "It has one in each 131 Å².", "r²SCAN": 5.46, "PBEsol": 5.42, "LAK": 5.51}, {"member": "NiAl(110)", "note": "It has one in each 93 Å².", "r²SCAN": 4.53, "PBEsol": 4.67, "LAK": 4.25}, {"member": "NiAl(111), ending in Al", "note": "It has one in each 128 Å².", "r²SCAN": 1.25, "PBEsol": 1.28, "LAK": 1.18}], "agreement": {"margin": 0.2, "all methods": {"on_each_member's_sign": {"agree": 3, "disagree": 0}, "on_each_pair's_order": {"agree": 3, "disagree": 0}}, "PBEsol against r²SCAN": {"on_each_member's_sign": {"agree": 3, "disagree": 0}, "on_each_pair's_order": {"agree": 3, "disagree": 0}, "mean_difference": 0.0433, "mean_absolute_difference_as_percent_of_the_mean_size": 1.9, "mean_absolute_difference_in_changes_between_members_as_percent_of_their_mean_size": 4.3}, "LAK against r²SCAN": {"on_each_member's_sign": {"agree": 3, "disagree": 0}, "on_each_pair's_order": {"agree": 3, "disagree": 0}, "mean_difference": -0.1, "mean_absolute_difference_as_percent_of_the_mean_size": 3.6, "mean_absolute_difference_in_changes_between_members_as_percent_of_their_mean_size": 7.8}}}]}